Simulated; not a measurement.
{"formula": "HgCd2Se3", "space_group": "Cc", "property": "Bader charges", "method": {"name": "r²SCAN+rVV10, with Bader's analysis of the density", "program": "our DFT code", "known_error": "In our tests on over 100 crystals, our DFT code's and VASP's mean charges of an element differed by 0.01 e in the median, and by about 0.3 e at most, in perchlorates, where our DFT code's match a calculation with all the electrons."}, "notes": ["Sites are numbered by element in the order of the structure's list, and are given only where an element's atoms differ by 0.05 e or more.", "A Bader charge is not an oxidation state: in a salt it's usually smaller, and in an alloy it also counts how the atoms share the space.", "Our own script averages the atoms' charges, and gives any maximum of the density on a bond between two like atoms of a non-metal or metalloid to those atoms.", "The values leave out spin–orbit coupling.", "The remaining notes are on the crystal's structure and ground state.", "The ground state's two gaps alone don't show whether spin–orbit coupling has inverted the bands.", "With spin–orbit coupling a gap in r²SCAN+rVV10 is usually too narrow, unless the bands are inverted, so it needn't be nearer the real one than the gap without."], "caution": "The crystal's structure or ground state is in some doubt; see the notes after the results.", "values": {"mean_charges_e": {"Hg": 0.44, "Cd": 0.81, "Se": -0.69}, "charges_of_unlike_sites_e": {"Se1": -0.62, "Se2": -0.72, "Se3": -0.71}, "mean_basin_volumes_Å3": {"Hg": 27.2, "Cd": 22.2, "Se": 33.3}}, "structure": {"cell": {"a": 7.488, "b": 12.97, "c": 7.495, "beta": 109.52}, "sites": [["Hg", "4a", 0, 0.0839, 0], ["Cd", "4a", 0.0005, 0.25, 0.5007], ["Cd", "4a", 0.4986, 0.083, 0.5007], ["Se", "4a", 0.3732, 0.4159, 0.1234], ["Se", "4a", 0.3744, 0.2486, 0.627], ["Se", "4a", 0.3773, 0.0836, 0.127]], "relaxed_in": "r²SCAN+rVV10", "starting_structure": "a calculated one from the Alexandria database"}, "ground_state": {"method": "r²SCAN+rVV10", "program": "our DFT code", "energy_above_hull_meV_per_atom": 12, "magnetic_order": "none"}, "notes_on_the_results": {"notes": ["The remaining notes are on the crystal's structure and ground state.", "In r²SCAN+rVV10, a gap as narrow as this crystal's is often half the real one, or less."]}, "run_times": {"this_property": ["Our DFT code, r²SCAN+rVV10 single point with Bader charges (12 atoms, 5×5×5 k-mesh): 14 s on 16 vCPUs (AMD EPYC)."]}}